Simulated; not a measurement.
{"formula": "Sr2AuGa3Sn4", "space_group": "P-4m2", "property": "optical response and colour of a metal", "method": {"name": "r²SCAN", "program": "dft", "known_error": "In our tests on 21 metals, its reflectance near 633 nm missed the measured one by 4 percentage points in the median, but by 19 to 28 in copper, TiN and AuAl₂, and in an earlier test by 38 in VN."}, "notes": ["The spectrum is that of independent particles, without local fields or spin–orbit coupling. The free electrons' damping isn't calculated, but taken as 0.1 eV. The transitions between bands are smeared by 0.1 eV, and their lifetimes, which would smooth peaks and dips, are left out.", "A reflectance is a flat surface's at normal incidence, and the colour is that of its mirror reflection in daylight. They and ε are means over polarisations. The film is free-standing and has that mean ε, and the sunlight is AM1.5G. The sphere is far smaller than the wavelength, and a value for a range is a mean over photon energy. The dip is the lowest clear local minimum from 390 to 750 nm, and its place is only rough.", "The lowest plasmon is taken as the first energy at which ε₁ rises through zero with an ε₂ under 2, or under 5 if that zero is sharp. The strongest peak of energy loss can lie far higher. Over 8 eV ε₁ often grazes zero, so the plasmon can be many eV wide, and another zero could have counted. Its energy hasn't been tested against measurement.", "The remaining notes are on the crystal's structure and ground state.", "r²SCAN puts grey tin, the reference for Sn, about 0.1 eV per atom too far below white tin, the metal (against the real difference in Mehl et al., arXiv:2010.07168). So a metal's formation energy can be about 0.1 eV too high for each Sn atom, as our fit to measured intermetallics also finds, with a wide scatter. That changes its energy above the hull only where elemental Sn is a competing phase."], "structure": {"cell": {"a": 4.938, "c": 10.651}, "sites": [["Sr", "2g", 0, 0.5, 0.2318], ["Au", "1a", 0, 0, 0], ["Ga", "1b", 0.5, 0.5, 0], ["Ga", "2g", 0, 0.5, 0.6259], ["Sn", "1c", 0.5, 0.5, 0.5], ["Sn", "1d", 0, 0, 0.5], ["Sn", "2g", 0, 0.5, 0.8752]], "relaxed_in": "r²SCAN", "starting_structure": "a calculated one from the Alexandria database"}, "values": {"unscreened_plasma_energy_of_free_electrons_eV": 5.16, "least_unscreened_plasma_energy_over_polarisations_eV": 1.8, "polarisation_of_plasmon_and_onset": "across c", "lowest_plasmon_eV": 12.08, "interband_onset_eV": null, "reflectance_percent": {"450 nm": 59, "550 nm": 63, "633 nm": 59, "650 nm": 59}, "permittivity_at_633_nm": {"ε1": 1.6, "ε2": 27}, "dip_in_reflectance": {"wavelength_nm": 480, "reflectance_percent": 59}, "interband_ε2": {"0.5 eV": 44, "0.75 eV": 30, "1 eV": 17, "1.25 eV": 16, "1.5 eV": 22, "2 eV": 27, "3 eV": 19, "5 eV": 4.9}, "colour_CIELAB": {"L*": 83, "a*": -1, "b*": 2, "C*": 2}, "sunlight_absorbed_by_an_opaque_piece_percent": 37, "daylight_through_a_10_nm_film_percent": 18, "width_of_hyperbolic_range_eV": 0.19, "absorption_of_a_small_sphere_in_water_um2_per_um3": {"400 to 700 nm": 12, "700 to 1350 nm": 4.3}, "mean_interband_ε2_from_800_to_2500_nm": 23}, "ground_state": {"method": "r²SCAN", "program": "dft", "energy_above_hull_meV_per_atom": 84, "magnetic_order": "none"}, "notes_on_the_results": {"notes": ["The free electrons' plasma energy is 5.16 eV (6.2 across c and 1.8 along c). The plasmon is given for light polarised across c, where the crystal conducts best. With the transitions between bands, the lowest plasmon lies at 12.08 eV, where that polarisation's ε₁ rises through zero and ε₂, with the free electrons' part, is 0.39.", "Up to 8 eV, the mean ε₂ of the transitions between bands has a local peak of 28 at 2.0 eV. For light polarised across c, the ε₂ of the transitions between bands is already over 1 at 0.3 eV, the lowest energy that is looked at, so no onset is given. A clear window, in which it stays under 1 just above the plasmon, is looked for only where the plasmon lies under 5 eV.", "At 633 nm, by axis, ε is −3.8 + 25i across c and 12 + 32i along c. Depending on the polarisation, it reflects 60% across c and 57% along c, a contrast of 3 points.", "The absorption of a small sphere of it in water has no strong, clear peak between 0.5 and 5 eV, but rises to 100 μm² per μm³ by 5 eV. The sphere's plasmon needs ε₁ near −3.5 and a small ε₂.", "From 0.97 eV to 1.16 eV the crystal is hyperbolic: ε₁ is negative for one polarisation and positive for another, and in both larger in size than ε₂. The loss matters least at 1.04 eV, where ε is −32 + 21i across c and 15 + 9.8i along c. Its lower end is set by the positive ε₁, and just beyond it ε is 11 + 11i along c. Its upper end is set by the negative ε₁, and just beyond it ε is −18 + 19i across c."]}, "run_times": {"this_property": ["r²SCAN single point with independent-particle optics (10 atoms, 256 k-points, 128-point k-mesh for the optics, 151 bands, k·p interpolation between the k-points): 2.0 min on 4 vCPUs (AMD EPYC)."]}}